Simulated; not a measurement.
{"formula": "Sr2Pd12P7", "space_group": "P-3", "property": "electric field gradients and quadrupole couplings", "method": {"name": "r²SCAN", "program": "dft", "known_error": "In our tests on 74 crystals, 83 quadrupole couplings of various elements lay typically 10% from the measured ones, and within 25% four times in five, though small ones can be far off."}, "notes": ["The gradients are for atoms at rest. Vzz is the tensor's principal value of largest size. A coupling is the size of eQVzz/h, for the isotope's tabulated quadrupole moment Q (Stone, IAEA, INDC(NDS)-0833, 2021). A site's number counts its element's sites in the structure's order."], "caution": "Some of these results are doubtful; see the notes after them.", "values": {"sites": {"Sr": {"Vzz_1e21_V_per_m2": -0.48, "asymmetry": 0.0, "Vzz_axis": "along c", "isotope": "87Sr", "quadrupole_coupling_size_MHz": 3.51, "highest_NQR_line_MHz": 0.585}, "Pd1": {"Vzz_1e21_V_per_m2": null}, "Pd2": {"Vzz_1e21_V_per_m2": null}, "P1": {"Vzz_1e21_V_per_m2": 2.37, "asymmetry": 0.0}, "P2": {"Vzz_1e21_V_per_m2": -2.51, "asymmetry": 0.42}}}, "structure": {"cell": {"a": 9.765, "c": 4.082}, "sites": [["Sr", "2d", "1/3", "2/3", 0.2491], ["Pd", "6g", 0.0576, 0.4352, 0.7487], ["Pd", "6g", 0.1021, 0.2462, 0.2629], ["P", "1a", 0, 0, 0], ["P", "6g", 0.1119, 0.7036, 0.7473]], "relaxed_in": "r²SCAN", "starting_structure": "a calculated one from the Alexandria database"}, "ground_state": {"method": "r²SCAN", "program": "dft", "energy_above_hull_meV_per_atom": 24, "magnetic_order": "none"}, "notes_on_the_results": {"notes": ["In 10²¹ V/m², Vzz comes out as +2.71 (asymmetry 0.40) at Pd1 and +3.15 (asymmetry 0.56) at Pd2. That isn't given as a value, since it's what is left of large parts that cancel, on which our codes have disagreed.", "At P1 and P2, a coarser mesh of k-points may change the gradient by up to a quarter, or by 0.04 × 10²¹ V/m² where it is small."]}, "run_times": {"this_property": ["r²SCAN single point with electric field gradients, 2 runs (21 atoms): 34 s (648 k-points) and 39 s (300 k-points) on 16 vCPUs (Intel Xeon)."]}}